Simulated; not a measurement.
{"formula": "Hf3Ag", "space_group": "Pm-3n", "property": "relaxed structure and formation energy", "method": {"name": "r²SCAN", "program": "dft", "known_error": "On alloys and other crystals with few anions or none in our tests, it missed measured formation enthalpies by 0.05 eV per atom and volumes by 1.5% on average. Its competing phases and elements may have used any of our builds. Put on one zero, their energies agreed within 0.13 meV per atom in nine of ten, but about one magnetic run in fifty ended in another state."}, "notes": ["A learned potential took the relaxation's first steps, and DFT finished it. No distortion of lower symmetry was looked for, except any that an order of spins or orbitals brings, so the crystal may be unstable against one.", "The values with spin–orbit coupling rest on a further run, with no atom moved. All the others leave it out.", "The hull is built from a list of measured and predicted phases of these elements, in the same method. Most of those were relaxed by a learned potential and then loosely by DFT, which in a few left the potential's cell as it was.", "In our tests the cohesive energies of 22 transition metals missed by 0.4 eV per atom on average, and a compound carries its elements' errors in proportion.", "The states at the Fermi level are averaged over about 0.1 eV.", "The formation energy is relative to hcp Hf and fcc Ag."], "structure": {"cell": {"a": 5.477}, "sites": [["Hf", "6c", 0.25, 0, 0.5], ["Ag", "2a", 0, 0, 0]], "relaxed_in": "r²SCAN", "before_relaxation": {"source": "a guess, made by putting other elements into a known structure and scaling its cell", "space_group": "Pm-3n", "cell": {"a": 5.503}, "sites": [["Hf", "6c", 0.25, 0, 0.5], ["Ag", "2a", 0, 0, 0]]}}, "values": {"formation_energy_eV_per_atom": 0.072, "energy_above_hull_meV_per_atom": 151, "cohesive_energy_eV_per_atom": 5.42, "band_gap_eV": 0.0, "states_at_fermi_level_per_eV_per_atom": 0.96, "unenhanced_sommerfeld_coefficient_mJ_per_K2_per_mol_of_atoms": 2.26, "density_g_per_cm3": 13.01, "volume_Å3_per_atom": 20.53, "magnetic_order": "none", "formation_energy_with_spin_orbit_eV_per_atom": 0.075, "band_gap_with_spin_orbit_eV": 0.0, "states_at_fermi_level_with_spin_orbit_per_eV_per_atom": 0.96, "dimensions_of_bonding": 3, "is_polar": false, "nearest_neighbours_Å": {"Hf–Hf": 2.74, "Hf–Ag": 3.06}, "neighbours": {"Hf": "10 Hf (2 at 2.74 and 8 at 3.35 Å) and 4 Ag at 3.06 Å", "Ag": "12 Hf at 3.06 Å [icosahedron]"}, "lowest_mixture_of_other_formulas": [{"formula": "Hf2Ag", "space_group": "I4/mmm", "share_of_atoms": 0.75, "formation_energy_eV_per_atom": -0.105, "structure_is_from": "the Materials Project"}, {"formula": "Hf", "share_of_atoms": 0.25}], "energy_above_that_mixture_meV_per_atom": 151}, "notes_on_the_results": {"notes": ["Another structure of this formula, one from the Materials Project in space group Pm-3m, lies 70 meV per atom above the crystal.", "No lower state came from starting with parallel or opposed spins."]}, "run_times": {"relaxation_and_ground_state": ["The learned potential PET-MAD, first guess at the structure, which DFT may not use (8 atoms): 13 s on 4 vCPUs (AMD EPYC).", "r²SCAN single point, 14 runs: from 5 s (8 atoms, 54 k-points, spin-polarised) to 44 s (16 atoms, 128 k-points, spin-polarised, light settings) on 4 vCPUs (AMD EPYC), summing to 4.5 min.", "r²SCAN single point, 2 runs (16 atoms, 128 k-points, spin-polarised, light settings): 17 to 18 s each on 16 vCPUs (Intel Xeon).", "r²SCAN relaxation (8 atoms, 256 k-points, 5 steps): 7 s on 4 vCPUs (AMD EPYC).", "r²SCAN single point with band energies (8 atoms, 7×7×7 k-mesh, bands at 68 k-points): 10 s on 4 vCPUs (AMD EPYC).", "r²SCAN single point with density of states (8 atoms, 108 k-points, 864-point k-mesh for the density of states): 7 s on 4 vCPUs (AMD EPYC).", "r²SCAN+SOC single point with density of states (8 atoms, 108 k-points, 864-point k-mesh for the density of states): 14 s on 16 vCPUs (Intel Xeon).", "Together these used 33 vCPU-minutes."]}}